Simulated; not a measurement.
{"formula": "Se", "space_group": "P3_121", "property": "point defect", "of": {"defect": "As on Se's site"}, "method": {"name": "HSE06 supercell at one k-point, with the atoms held where r²SCAN+rVV10 left them after a search in PBEsol, and corrected for its size", "program": "VASP 6.6.1, with our DFT code for the band gap and the permittivities, and pydefect 0.10.1 for the correction", "known_error": "Only two deep acceptors' levels were checked, which were 0.06 and 0.13 eV deeper than measured."}, "notes": ["Charges from +1 to −1 were calculated, in a supercell of 54 atoms whose images lie 12.5 Å apart. There, at one mean-value k-point, away from Γ, VASP relaxed seven defect structures with PBEsol, and then, with r²SCAN+rVV10, the best at each charge that the defect held. A relaxation stops, often at its first step in the second functional, once it is predicted to gain under 4 meV more in the first or 8 meV in the second, and that gain is counted. One that runs out of steps may have up to 50 meV left. The size correction (after Kumagai and Oba) uses a static permittivity of 9.9 to 15.6 by axis.", "Only the nearest neighbours are listed, so longer bonds may be left out."], "caution": "The crystal's structure or ground state is in some doubt; see the notes after the results.", "structure": {"cell": {"a": 4.299, "c": 5.036}, "sites": [["Se", "3a", 0.2282, 0, "1/3"]], "relaxed_in": "r²SCAN+rVV10", "starting_structure": "a measured one from the Crystallography Open Database"}, "values": {"host_band_gap_eV": 1.57, "stable_charges": [0, -1], "transition_levels": [{"charges": "0/-1", "above_valence_band_eV": 0.75, "below_conduction_band_eV": 0.82}]}, "ground_state": {"method": "r²SCAN+rVV10", "program": "our DFT code", "energy_above_hull_meV_per_atom": 0, "magnetic_order": "none"}, "notes_on_the_results": {"notes": ["VASP then ran HSE06 on three of the defect's structures and on the perfect cell, with the atoms held. Those are the states that were stable in r²SCAN or might become so, and the hybrid hasn't tested any other charge. The valence-band top is the perfect cell's highest level, moved by r²SCAN's step from its k-point to the true top, and the gap of 1.6 eV is HSE06's by our DFT code.", "As the Fermi level rises through the gap, the defect's charge goes from 0 to −1. (0/−1) lies 0.75 eV above the valence-band top and 0.82 eV below the conduction-band bottom. No positive state was found to be stable in the gap (though the crossing (+1/0) lies only 0.08 eV inside the valence band).", "Counting from the valence-band top, the study from r²SCAN+rVV10's energies, in the same gap, has (0/−1) at 0.37 eV.", "At a charge of −1, it has 3 Se at 2.42 to 2.85 Å, where Se had 2 Se at 2.39 Å. At a charge of 0, with one unpaired electron and 52% of the atoms' spin on one Se, it has 3 Se at 2.44 to 2.51 Å, where Se had 2 Se at 2.39 Å, and one Se atom has moved 0.8 Å towards the defect's site.", "The remaining notes are on the crystal's structure and ground state.", "At its size, the gap in r²SCAN+rVV10 is typically 20 to 40% too narrow, by our tests, and can be under half the real one."]}, "run_times": {"this_property": ["Our DFT code, r²SCAN single point, 2 runs (3 atoms): 6 s (135 k-points) and 7 s (486 k-points) on 4 vCPUs (AMD EPYC).", "Our DFT code, r²SCAN single point with band energies, 6 runs (3 atoms): from 5 s (135 k-points, bands at 32 k-points) to 8 s (135 k-points, bands at 106 k-points) on 4 vCPUs (AMD EPYC), summing to 39 s.", "Our DFT code, HSE06 single point with band energies (3 atoms, 243 k-points, bands at 5 k-points): 43 s on 16 vCPUs (AMD EPYC).", "Our DFT code, r²SCAN DFPT Γ-point phonons, permittivity and Born charges with their ground state (3 atoms, 288 k-points, 12×12×12 k-mesh for the density and further k-points of its own for the field's response): 79 s on 4 vCPUs (AMD EPYC).", "pydefect, finite-size charge corrections, 8 runs: 2 to 3 s each on 4 vCPUs (AMD EPYC), summing to 21 s.", "Its runs, timed or not, include those on the perfect crystal, and the semilocal search for the defect's structures."]}}